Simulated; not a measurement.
{"formula": "Mn2RhZn", "space_group": "F-43m", "property": "magnetocrystalline anisotropy and orbital moments", "method": {"name": "r²SCAN with spin–orbit coupling, in the projected form, by second variation, summed by tetrahedra", "program": "dft", "known_error": "On 20 ferromagnetic metals in our tests, given their measured structures and orders, it had the measured easy direction for 16 and the anisotropy constant within a factor of two for 10, but another order can reverse its sign. r²SCAN has no unique form for spins that can tilt. On 60 random magnets with small cells, in the DFT code but with smearing, older PAW data and coarser k-meshes, the spin–orbit part in its multicollinear form, which we trust less, differed from the projected form's by a median of 21%, and had the other sign for 6. In the projected form, second variation came within 10% of self-consistent runs for 56 of the 58 of those that had both."}, "notes": ["In the calculated order, spins are opposed in 3/4 of the Mn1–Mn2 pairs at 2.62 Å. An element's sites are numbered as they come in the structure. The real crystal's pattern can be another.", "The anisotropy is for 0 K, and includes the dipolar energy. We haven't tested the orbital moments against measurements.", "The remaining notes are on the crystal's structure and ground state.", "r²SCAN can give a metal moments that are too large, or that the real one lacks, and can choose the wrong order.", "r²SCAN's large moments on Mn made several metals' volumes over 5% too large in our tests."], "caution": "The crystal's structure or ground state is in some doubt; see the notes after the results.", "values": {"anisotropy_constant_MJ_per_m3": 1.42, "anisotropy_energy_meV_per_magnetic_atom": 0.25, "easy_axis": "[1 −1 1]", "direction_is_clear_of_the_k_point_error": true, "orbital_moments_μB": {"spins along [1 −1 1]": {"Mn1": 0.015, "Mn2": 0.013, "Rh": 0.008}, "spins along [110]": {"Mn1": 0.016, "Mn2": 0.017, "Rh": 0.012}}}, "structure": {"cell": {"a": 6.056}, "sites": [["Mn", "4a", 0, 0, 0], ["Mn", "4c", 0.25, 0.25, 0.25], ["Rh", "4b", 0.5, 0.5, 0.5], ["Zn", "4d", 0.75, 0.75, 0.75]], "relaxed_in": "r²SCAN", "starting_structure": "a calculated one from the Alexandria database"}, "ground_state": {"method": "r²SCAN", "program": "dft", "energy_above_hull_meV_per_atom": 30, "magnetic_order": "antiferromagnetic"}, "notes_on_the_results": {"notes": ["Spin–orbit coupling is added to the collinear state by second variation. In r²SCAN the spin moments within atomic spheres are Mn1 ±3.75, Mn2 ±3.80, Rh ±0.23 μB.", "The easy axis is [1 −1 1]. Spins at right angles to it, along [110], cost 0.246 meV per magnetic atom more, so K = 1.42 MJ/m³, to within about 0.01 from the k-points and how they are summed. The order has less symmetry than the crystal, and this is for the domain whose spins are reversed by the shortest step along [101] and kept by that along [011].", "In meV per magnetic atom, the energy along [110] less that along [1 −1 1] is made of +0.178 from spin–orbit coupling in second variation with smearing, −0.003 from removing the smearing and +0.071 from the dipolar fields between the atoms (without a sample's shape). Half the change in each element's spin–orbit energy is Mn +0.028, Rh +0.158, Zn −0.012. That splits what two elements cause together equally between them, and would add up to the first part if second order were exact.", "Orbital moments are means over a site's atoms, projected on orthogonalised (Löwdin) atomic orbitals, in second variation, and positive where parallel to the atom's spin.", "The dipolar part is summed over the spin density of the run without spin–orbit coupling. It leaves out each atom's field on itself, taking an atom to be all the points that lie nearest to it. With touching spheres as the atoms, it would be +0.073 meV per magnetic atom, in place of +0.071.", "In its projected form, r²SCAN sees the spin density only along the direction that is being tested, so a tilt of the spins away from that direction has no exchange field.", "The finest k-mesh has 3,136 points. The directions' energies are summed on it by tetrahedra, which have no smearing but converge more slowly with the k-mesh. The density, the spin and orbital moments and the elements' shares have a Gaussian smearing of 0.1 eV. The PAW data and the cutoff, of 528 eV, are the defaults of the DFT code.", "The remaining notes are on the crystal's structure and ground state.", "In its magnetic order, a distortion strains the crystal by up to 1.2% and shifts atoms by up to 0.05 Å, which is averaged out in the structure that is given."]}, "run_times": {"this_property": ["r²SCAN single point (8 atoms, 392 k-points, spin-polarised): 24 s on 4 vCPUs (Intel Xeon).", "NumPy and SciPy, dipolar sum over the spin density: 4 s on 4 vCPUs (Intel Xeon).", "r²SCAN single point with force-theorem magnetic anisotropy, continued from the converged state, 2 runs (8 atoms, 392 k-points, spin-polarised): 2.4 min and 9.0 min (3,136-point k-mesh for the non-self-consistent bands) on 4 vCPUs (Intel Xeon).", "Together these used 47 vCPU-minutes."]}}